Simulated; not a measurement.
{"formula": "SrCa7Mn5Ti3O22", "space_group": "P1", "property": "effective masses", "method": {"name": "r²SCAN+U without spin–orbit coupling or phonons, as the bare bands' conductivity masses, averaged over each edge's carriers at 300 K", "program": "The DFT code and BoltzTraP2 26.3.1"}, "notes": ["A carrier's mass is the harmonic mean over directions.", "The distance to the next band is the least at one k-point, among the states within 0.1 eV of the edge.", "A density-of-states mass is that of one band with both spins which would hold as many carriers.", "The moments are held in their order, which a real crystal may have lost at 300 K. Another order, even of nearly the same energy, can halve or double a heavy mass.", "These masses can depend strongly on the U, and with the same U two codes differed by a quarter in one of our tests. Real carriers in such a crystal may hop as small polarons, which are left out.", "Coordinates of k are in the reciprocal axes of the conventional cell.", "The remaining notes are on the crystal's structure and ground state.", "In our tests on oxides, the gap in r²SCAN with a U missed measured ones by 0.5 eV on average, and was about as often too wide as too narrow.", "r²SCAN+U can choose the wrong magnetic order, or give one to a crystal that really has none."], "caution": "Some of these results are doubtful; see the notes after them.", "structure": {"cell": {"a": 7.619, "b": 7.714, "c": 7.616, "alpha": 89.3, "beta": 89.56, "gamma": 89.99}, "sites": [["Sr", "1a", -0.0004, -0.0119, -0.0072], ["Ca", "1a", 0.0095, 0.9478, 0.5035], ["Ca", "1a", 0.5098, 0.4701, 0.9501], ["Ca", "1a", 0.5206, 0.498, 0.478], ["Ca", "1a", 0.5193, 0.9777, 0.4582], ["Ca", "1a", 0.519, 0.9743, 0.9768], ["Ca", "1a", 0.9714, 0.4613, 0.9707], ["Ca", "1a", 0.9836, 0.4415, 0.5077], ["Mn", "1a", 0.2685, 0.1972, 0.7303], ["Mn", "1a", 0.7537, 0.217, 0.7284], ["Mn", "1a", 0.7569, 0.7128, 0.7325], ["Mn", "1a", 0.7561, 0.2301, 0.2375], ["Mn", "1a", 0.7625, 0.7364, 0.2338], ["Ti", "1a", 0.2516, 0.6914, 0.2327], ["Ti", "1a", 0.2569, 0.2401, 0.2459], ["Ti", "1a", 0.2622, 0.7122, 0.7316], ["O", "1a", 0.0038, 0.6853, 0.6978], ["O", "1a", 0.0043, 0.231, 0.2002], ["O", "1a", 0.0094, 0.2352, 0.7545], ["O", "1a", 0.0433, 0.8064, 0.2515], ["O", "1a", 0.2245, 0.9485, 0.7663], ["O", "1a", 0.2261, 0.6351, 0.9908], ["O", "1a", 0.2313, 0.4675, 0.3159], ["O", "1a", 0.2438, 0.1135, 0.4458], ["O", "1a", 0.3022, 0.7398, 0.4922], ["O", "1a", 0.2993, 0.1775, 0.0176], ["O", "1a", 0.3063, 0.4392, 0.7036], ["O", "1a", 0.4807, 0.7554, 0.1975], ["O", "1a", 0.5127, 0.7386, 0.779], ["O", "1a", 0.5146, 0.2601, 0.2812], ["O", "1a", 0.5207, 0.1403, 0.7134], ["O", "1a", 0.7212, 0.4642, 0.703], ["O", "1a", 0.7258, 0.2491, 0.9836], ["O", "1a", 0.7326, 0.7638, 0.4854], ["O", "1a", 0.7283, 0.9908, 0.2042], ["O", "1a", 0.7825, 0.4853, 0.268], ["O", "1a", 0.7934, 0.7149, 0.9833], ["O", "1a", 0.7999, 0.1782, 0.4849]], "relaxed_in": "r²SCAN+U (U = 1.7 eV on Mn and 1.4 eV on Ti)", "starting_structure": "a calculated one from the Alexandria database"}, "values": {"electron_mass_mₑ": 0.95, "electron_masses_by_direction_mₑ": {"at 4° from c": 0.51, "at 4° from the normal to the ac plane": 0.86, "along a": 29}, "electron_density_of_states_mass_mₑ": 1.1, "effective_density_of_conduction_states_at_300_K_per_cm3": 2.7e+19, "conduction_bottom_at": "Γ", "distance_to_the_next_conduction_band_of_its_spin_eV": 0.34, "distance_to_the_conduction_bottom_of_the_other_spin_eV": 1.06, "hole_mass_mₑ": 3.3, "hole_masses_by_direction_mₑ": {"at 3° from b": 1.6, "at 9° from [10−1]": 5.0, "at 8° from [101]": 11}, "hole_density_of_states_mass_mₑ": 2.0, "effective_density_of_valence_states_at_300_K_per_cm3": 7.4e+19, "valence_top_at": "zone-boundary point k = (0, 0.5, 0.5)", "distance_to_the_next_valence_band_of_its_spin_eV": 0.06, "distance_to_the_valence_top_of_the_other_spin_eV": 0.26}, "ground_state": {"method": "r²SCAN+U", "program": "dft", "energy_above_hull_meV_per_atom": 94, "magnetic_order": "ferrimagnetic"}, "notes_on_the_results": {"notes": ["The gap of these bands, 0.47 eV, is well under HSE06's, 1.53, but HSE06 can overstate the gaps of such compounds, so either may be the nearer.", "The real crystal may be a metal, without these band edges.", "The remaining notes are on the crystal's structure and ground state.", "Against the structure on which the magnetic orders were first compared, the lowest one's relaxation strains the crystal by up to 1.3% and shifts atoms by up to 0.09 Å."], "on_the_method": {"known_error": "We have no test on magnets or on bands as narrow as its holes', whose masses depend strongly on the functional and the U, and whose real carriers often hop as small polarons."}}, "run_times": {"this_property": ["r²SCAN+U single point with band energies, 8 runs (38 atoms, 96 k-points, spin-polarised): from 2.3 min (bands at 68 k-points) to 5.2 min (bands at 263 k-points) on 16 vCPUs (AMD EPYC), summing to 32 min.", "BoltzTraP2, band interpolation and Boltzmann transport (38 atoms, 6 bands, 588 irreducible k-points): 6 s on 4 vCPUs (AMD EPYC).", "Together these used 8.6 vCPU-hours."]}}